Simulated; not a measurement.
{"formula": "Bi2WO4(TeO3)2", "space_group": "C2/c", "property": "point defect", "of": {"defect": "W vacancy"}, "method": {"name": "HSE06 supercell at one k-point, with the atoms held where r²SCAN+rVV10 left them after a search in PBEsol, and corrected for its size", "program": "VASP 6.6.1, with our DFT code for the band gap and the permittivities, and pydefect 0.10.1 for the correction"}, "notes": ["Charges from +4 to −6 were calculated, in a supercell of 90 atoms whose images lie 10.4 Å apart. There, at one mean-value k-point, away from Γ, VASP relaxed 86 defect structures with PBEsol, and then, with r²SCAN+rVV10, the best at each charge that the defect held. A relaxation stops, often at its first step in the second functional, once it is predicted to gain under 4 meV more in the first or 8 meV in the second, and that gain is counted. One that runs out of steps may have up to 50 meV left. The size correction (after Kumagai and Oba) uses a static permittivity of 17 to 32 by axis.", "Each charge's spin was chosen at a k-point that splits degenerate levels, and in PBEsol unless another came close there, so a higher one may be the true one. Only the nearest neighbours are listed, so longer bonds may be left out.", "In such a compound of Bi and W, HSE06's gap may be too wide as well as too narrow, and the levels' depths err with it.", "The remaining notes are on the crystal's structure and ground state.", "Without spin–orbit coupling, a wide gap in r²SCAN+rVV10 of an oxide of Bi is typically within about 10% of the measured edge of absorption.", "With spin–orbit coupling a gap in r²SCAN+rVV10 is usually too narrow, so it needn't be nearer the real one than the gap without."], "caution": "Some of these results are doubtful; see the notes after them.", "structure": {"cell": {"a": 12.478, "b": 5.584, "c": 12.224, "beta": 91.19}, "sites": [["Bi", "8f", 0.0921, 0.2443, 0.0463], ["W", "4e", 0, 0.8142, 0.25], ["Te", "8f", 0.1928, 0.2682, 0.3581], ["O", "8f", 0.0021, 0.0961, 0.8998], ["O", "8f", 0.0761, 0.3942, 0.4383], ["O", "8f", 0.1101, 0.3849, 0.7409], ["O", "8f", 0.1156, 0.1096, 0.2453], ["O", "8f", 0.2186, -0.0024, 0.4499]], "relaxed_in": "r²SCAN+rVV10", "starting_structure": "a calculated one from the Materials Project"}, "values": {"host_band_gap_eV": 3.9, "stable_charges": null, "transition_levels": [{"charges": "+3/0", "above_valence_band_eV": null, "below_conduction_band_eV": null}, {"charges": "0/-2", "above_valence_band_eV": 1.4, "below_conduction_band_eV": 2.51}, {"charges": "-2/-6", "above_valence_band_eV": null, "below_conduction_band_eV": null}]}, "ground_state": {"method": "r²SCAN+rVV10", "program": "our DFT code", "energy_above_hull_meV_per_atom": 0, "magnetic_order": "none"}, "notes_on_the_results": {"notes": ["VASP then ran HSE06 on eleven of the defect's structures and on the perfect cell, with the atoms held. Those are the states that were stable in r²SCAN or might become so. The valence-band top is the perfect cell's highest level, moved by r²SCAN's step from its k-point to the true top, and the gap of 3.9 eV is HSE06's by our DFT code. These values leave out spin–orbit coupling, which narrows the ground state's gap by 0.27 eV.", "The study in r²SCAN has these doubts. The closed shell at a charge of +2 came out unstable beside a stable open one, from whose structure it wasn't started. So a lower form or spin of it may have been missed, and its energy and levels aren't settled. The hybrid ran only on its structures, so a level beside a charge of +2 isn't settled here either.", "A hybrid can put a charge's structures and spins in another order than r²SCAN+rVV10 does, and tends to favour bonds between anions. So any other one that r²SCAN+rVV10 had relaxed was to be repeated too, if by r²SCAN+rVV10's differences of energy it would come within 0.2 eV of being stable in HSE06, within 0.5 eV at a charge that HSE06 hadn't yet run, or within 0.8 eV where it has more such bonds than r²SCAN+rVV10's choice. That added six runs, at a charge of +4, 0, −1, −2 and −4. For the charge of −2, a state with two unpaired electrons lies 0.15 eV below the first one that HSE06 ran, and takes its place. r²SCAN+rVV10 had put it about as low as its own choice. One further state at a charge of +4 was left out, since r²SCAN+rVV10 holds its carriers only loosely. It may be stable all the same.", "The level (0/−2) lies 1.40 eV above the valence-band top and 2.51 eV below the conduction-band bottom. It takes more than one electron at once (negative U), and there the charge −1 lies 0.39 eV higher.", "At a charge of −6, one O atom nearby moves 1.1 Å away from the site, and then has 2 Te at 2.06 to 2.19 Å and 1 Bi at 2.38 Å, while one other O atom moves 1.1 Å away from the site. At a charge of −2, with two unpaired electrons and 97% of the atoms' spin on two O, one O atom nearby moves 1.0 Å away from the site, and then has 2 Te at 1.96 to 2.15 Å, while 3 other O atoms move 0.5 to 0.9 Å, and two O have formed a bond of 1.22 Å. At a charge of 0, with two unpaired electrons and 96% of the atoms' spin on four O, one O atom nearby moves 1.3 Å, and then has 1 O at 1.31 Å, while one other O atom moves 1.2 Å, and 4 atoms have between them formed 2 O–O bonds of 1.31 Å. At a charge of +3, with one unpaired electron and 88% of the atoms' spin on two O, one O atom nearby moves 2.7 Å, into the empty site, and then has 1 Te at 1.85 Å and 1 Bi at 2.29 Å, while 2 other O atoms move 1.7 to 2.5 Å, and 3 atoms have between them formed 2 O–O bonds of 1.30 to 1.42 Å.", "At a charge of +1, HSE06 leaves a force of 2.2 eV/Å, net of any in the perfect cell, on an atom of a localised state that misses being stable by 0.16 eV, so that state might gain up to some tenths of an eV by relaxing.", "At a charge of +4 at least one starting structure didn't settle, or rearranged the whole cell, and is left out. At a charge of −4 or above, the vacancy's holes can bond the anions around it in many ways. So further starting structures brought those anions together, or moved one towards the empty site. The most promising new structures, if any, were also relaxed in r²SCAN+rVV10, and count where it finds them clearly lower. A still lower one isn't ruled out. At a charge of −6 the correction for the cell's size is 2.7 eV. It takes the charge as a point, and hasn't been tested here at so high a charge, so what rests on that state is less sure than usual.", "Separate calculations, on this crystal or similar ones, suggest that, at a charge of +2, +1, 0, −1, −2, −3 or −4, the vacancy may have a lower structure than this search found, in which an atom of another element has left its own site for the empty one. So the values that this is estimated to change most aren't given, and others may be off by some tenths of an eV. The other values and notes are for the structures that were found, which may persist behind a barrier that wasn't calculated.", "The remaining notes are on the crystal's structure and ground state.", "The ground state's band edges weren't searched for again with spin–orbit coupling, so its gap with that may be too wide."], "on_the_method": {"known_error": "This sort of defect wasn't checked systematically, but donors' levels deeper than 0.1 eV were 0.3 eV from measured ones on average, and anion vacancies' 0.5 eV."}}, "run_times": {"this_property": ["Our DFT code, r²SCAN single point (30 atoms, 24 k-points): 17 s on 4 vCPUs (AMD EPYC).", "Our DFT code, r²SCAN single point (30 atoms, 108 k-points): 17 s on 16 vCPUs (AMD EPYC).", "Our DFT code, r²SCAN single point with band energies, 2 runs (30 atoms, 24 k-points): 10 s (bands at 44 k-points) and 10 s (bands at 12 k-points) on 16 vCPUs (AMD EPYC).", "Our DFT code, HSE06 single point with band energies (30 atoms, 24 k-points, bands at 1 k-point): 2.9 min on 16 vCPUs (AMD EPYC).", "Our DFT code, r²SCAN single point with band energies (30 atoms, 60 k-points, bands at 4 k-points): 19 s on 16 vCPUs (Intel Xeon).", "Our DFT code, r²SCAN DFPT Γ-point phonons, permittivity and Born charges with their ground state (30 atoms, 24 k-points, further k-points of its own for the field's response): 1.8 min on 16 vCPUs (Intel Xeon).", "pydefect, finite-size charge corrections, 114 runs: 2 to 6 s each on 4 vCPUs, summing to 5.0 min.", "Its runs, timed or not, include those on the perfect crystal, and the semilocal search for the defect's structures."]}}